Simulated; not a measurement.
{"formula": "Y3Sc2Cu3", "space_group": "Immm", "property": "Bader charges", "method": {"name": "r²SCAN, with Bader's analysis of the density", "program": "our DFT code", "known_error": "In our tests on over 100 crystals, our DFT code's and VASP's mean charges of an element differed by 0.01 e in the median, and by about 0.3 e at most, in perchlorates, where our DFT code's match a calculation with all the electrons."}, "notes": ["Sites are numbered by element in the order of the structure's list, and are given only where an element's atoms differ by 0.05 e or more.", "A Bader charge is not an oxidation state: in a salt it's usually smaller, and in an alloy it also counts how the atoms share the space.", "Our own script averages the atoms' charges, and gives any maximum of the density on a bond between two like atoms of a non-metal or metalloid to those atoms.", "Electrons between the atoms, as in an electride, count as an atom's unless the density has a maximum there."], "caution": "Some of these results are doubtful; see the notes after them.", "values": {"mean_charges_e": {"Y": 1.42, "Sc": null, "Cu": -1.77}, "charges_of_unlike_sites_e": {"Y1": 1.51, "Y2": 1.37, "Cu1": -1.49, "Cu2": -1.91}, "mean_basin_volumes_Å3": {"Y": 17.8, "Sc": 17.7, "Cu": 27.0}, "electrons_outside_the_atoms_per_formula_unit": null}, "structure": {"cell": {"a": 3.443, "b": 4.966, "c": 20.371}, "sites": [["Y", "2a", 0, 0, 0], ["Y", "4j", 0.5, 0, 0.3807], ["Sc", "4i", 0, 0, 0.228], ["Cu", "2c", 0.5, 0.5, 0], ["Cu", "4j", 0.5, 0, 0.1223]], "relaxed_in": "r²SCAN", "starting_structure": "a calculated one from the Alexandria database"}, "ground_state": {"method": "r²SCAN", "program": "our DFT code", "energy_above_hull_meV_per_atom": 45, "magnetic_order": "none"}, "notes_on_the_results": {"notes": ["The density has maxima away from the nuclei, whose 0.56 electrons per formula unit belong to no atom.", "Some are so faint that a small change of the density could remove them. Sc has +0.81 e with them and about +0.59 without, so its charge is not settled.", "The basins leave out 3% of the cell, where the density is under 0.001 electrons per bohr³ or belongs to no atom."]}, "run_times": {"this_property": ["Our DFT code, r²SCAN single point with Bader charges (8 atoms, 512 k-points): 42 s on 4 vCPUs (AMD EPYC)."]}}